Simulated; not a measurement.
{"formula": "Ba5Sr2Ca12", "space_group": "P-1", "property": "a calculation that gave no result", "of": {"calculation": "the analysis of the Fermi level", "settings": {"has_empty_d": true}}, "method": {"name": "the analysis of the Fermi level, for the crystal as relaxed in r²SCAN", "program": "dft"}, "caution": "The crystal's structure or ground state is in some doubt; see the notes after the results.", "structure": {"cell": {"a": 7.008, "b": 11.232, "c": 24.527, "alpha": 92.67, "beta": 90.83, "gamma": 91.4}, "sites": [["Ba", "2i", 0.2252, 0.0867, 0.3664], ["Ba", "2i", 0.2266, 0.756, 0.2513], ["Ba", "2i", 0.241, 0.4185, 0.1357], ["Ba", "2i", 0.2557, 0.7499, 0.9235], ["Ba", "2i", 0.2664, 0.7443, 0.5771], ["Sr", "2i", 0.1192, 0.1077, 0.8703], ["Sr", "2i", 0.3858, 0.3903, 0.6334], ["Ca", "2i", 0.0281, 0.8233, 0.7729], ["Ca", "2i", 0.0804, 0.4495, 0.3198], ["Ca", "2i", 0.1429, 0.7493, 0.4185], ["Ca", "2i", 0.1984, 0.4049, 0.9682], ["Ca", "2i", 0.2422, 0.4231, 0.474], ["Ca", "2i", 0.2516, 0.0728, 0.0272], ["Ca", "2i", 0.2642, 0.4197, 0.804], ["Ca", "2i", 0.2738, 0.0695, 0.6958], ["Ca", "2i", 0.2934, 0.0903, 0.532], ["Ca", "2i", 0.3572, 0.7491, 0.0834], ["Ca", "2i", 0.4183, 0.0427, 0.1774], ["Ca", "2i", 0.4685, 0.6881, 0.7299]], "relaxed_in": "r²SCAN", "starting_structure": "a calculated one from the Alexandria database"}, "ground_state": {"method": "r²SCAN", "program": "dft", "energy_above_hull_meV_per_atom": 56, "magnetic_order": "antiferromagnetic"}, "notes_on_the_results": {"notes": ["The DFT code has no result, since this run didn't finish.", "The remaining notes are on the crystal's structure and ground state.", "The crystal's relaxation began in space group C2/m with 19 atoms in the primitive cell, and didn't keep that symmetry.", "Only some starts reach its moments, and DFT often gives such a metal moments that the real one lacks, so this one's may not be real."]}, "run_times": {"this_calculation": ["r²SCAN single point with density of states, with its SCF unconverged, 2 runs (76 atoms, 60 k-points, 180-point k-mesh for the density of states, spin-polarised): 2.2 to 2.9 h each on 32 vCPUs.", "r²SCAN single point with density of states, out of memory (76 atoms, 60 k-points, 180-point k-mesh for the density of states, spin-polarised): 6 s on 32 vCPUs (Intel Xeon).", "Together these used 162 vCPU-hours."]}}